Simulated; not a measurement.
{"fragment": "Ir(CH2CHCHCH2)", "formula": "IrC4H6", "face": "Ir(111)", "about": "Part of a network of reactions for the thermal atomic layer deposition of Ir on itself. The slab was cut from the crystal at rev-vdW-DF2's lattice (a = 3.859 Å), and is 11.1 Å thick, with its lowest 67% of atoms held. In rev-vdW-DF2's tests of this slab with Cl, CO and an adatom, a finer k-mesh than the energies' moved an energy of adsorption by up to 0.02 eV (1.0%), a wider cell (where the site was the same) by 0.05 eV (2.3%), and more held layers by 0.06 eV (2.9%), where the percentages are of those energies' mean size.", "method": "Plane-wave PAW DFT. rev-vdW-DF2 made the structures and vibrations, from starts that learned potentials proposed, and r²SCAN+rVV10, optB88-vdW and RPBE are single points on those structures. optB88-vdW is close kin to rev-vdW-DF2, so their agreement shows little, and RPBE has no dispersion, so it binds large fragments too weakly. A star marks what is adsorbed. Each fragment is alone in its cell on a clean face, where a film that grows is crowded and rough. Energies are electronic, with no zero-point energy unless they say so. The slab is Ir96, with its lowest 64 atoms held, in a cell of 1.03 nm² by 30 Å, with a dipole correction. Its k-mesh is 2×2 shifted for structures and 3×3 shifted for energies, which are extrapolated from a Gaussian smearing of 0.2 eV. Each energy had a search for lower electronic states. rev-vdW-DF2's also tested for a magnet, and the other methods have spin only where it found one. Free molecules and solids were relaxed in rev-vdW-DF2 too, in cells and meshes of their own, and each method has one cutoff for them and the slab. Atoms count as bonded within 1.22 times the sum of their covalent radii plus 0.1 Å, and hollows of different stacking aren't told apart. Wavenumbers are with the slab held still, so by the reduced mass the stretch of a bond to one of its atoms is too low, by up to about half where that atom is much the lighter.", "search": "The learned potential PET-MAD relaxed 112 starts, which were made by docking it at random sites. It then tried 96 changes to the lowest. Another learned potential relaxed 144 more starts. DFT relaxed 5 of the proposed structures.", "known_errors": ["Against 9 binding energies of H, O and small molecules on Ru, Rh and Ir, derived from measurements, the mean absolute error was 0.33 eV (29% of the mean size) in rev-vdW-DF2, 0.49 (43%) in r²SCAN+rVV10, 0.33 (29%) in optB88-vdW and 0.29 (25%) in RPBE. In rev-vdW-DF2, all of them were too strong. RPBE's error is mostly that of NH₃ and two alkanes, which it binds too weakly or not at all. In rev-vdW-DF2, 7 differences between them of over 0.2 eV (0.61 on average) were 25% off, and 100% had the right sign. So rev-vdW-DF2 missed our pass mark (0.2 eV and 25%, with differences under 50% off and 85% right in sign). Trends between faces are barely tested. No measured case had a halogen, a precursor or a large ligand, or was on Mo or a compound.", "In all 26 whole reactions that were checked against tabulated enthalpies (of metal halides, carbonyls and RuO₄), all four methods put the way from the gaseous precursor to the film too far uphill, by a mean 1.6 to 1.9 eV a molecule (47% to 57% of the mean size). Their spread doesn't show this error, and how it's shared among the steps is unknown.", "A random 75 early fragments were searched again, about three times as hard and from another seed. In rev-vdW-DF2 that found a state over 0.1 eV lower (3% of a mean formation energy) in 6 of them, by at most 0.8 eV. The larger ones among them had had about 50 to 65 starts on PET-MAD, where later ones have 112."], "first_starts_that_became_something_else_on_PET-MAD": {"IrH(CH2CHCHCH)*": 3}, "formation_energy_eV": {"reaction": "Ir(solid) + 4 CH4(g) → Ir(CH2CHCHCH2)* + 5 H2(g)", "rev-vdW-DF2": 3.75, "r²SCAN+rVV10": 4.04, "optB88-vdW": 3.68, "RPBE": 4.73, "range": "1.05 eV, 26% of their mean size (0.36 eV without RPBE)", "signs": "agree"}, "in_rev-vdW-DF2": {"bonded": "Ir to 3 Ir", "bonds_to_the_slab_Å": {"Ir1–Ir(s)": [2.55, 2.55, 2.56]}, "own_bonds_Å": {"Ir1–C2": 2.17, "Ir1–C5": 2.19, "C2–C5": 1.43, "Ir1–C7": 2.19, "C5–C7": 1.43, "Ir1–C9": 2.17, "C7–C9": 1.43}, "bader_charge_e": 0.26, "bader_charges_e": {"Ir1": 0.27, "C2": -0.1, "C5": -0.07, "C7": -0.07, "C9": -0.1}, "work_function_eV": {"clean": 5.75, "with_it": 4.67}, "d_band_centre_of_the_bonded_atoms_when_clean_eV": -2.13, "largest_move_of_a_slab_atom_Å": 0.11, "wavenumbers_cm-1": "48 57 64 84 92 131 277 350 352 435 442 615 735 749 879 906 913 936 947 1034 1041 1159 1200 1366 1413 1458 1459 3021 3025 3070 3080 3112 3114", "poses_and_their_eV_above_it_on_the_structures_mesh": [["Ir to 3 Ir", 0.0], ["Ir to 3 Ir; C to 1 Ir", 0.06], ["Ir to 3 Ir", 0.08], ["Ir to 3 Ir; C to 1 Ir (×2)", 0.19]], "structure_Å": "Ir1 0.00 0.00 1.99; C2 1.41 -0.19 3.62; H3 1.10 -1.08 4.17; H4 2.48 -0.15 3.39; C5 0.72 1.05 3.76; H6 1.24 2.01 3.64; C7 -0.71 1.04 3.77; H8 -1.24 2.00 3.65; C9 -1.40 -0.20 3.64; H10 -2.47 -0.17 3.41; H11 -1.07 -1.09 4.18; Ir(s) -1.44 -0.83 0.05; Ir(s) -0.01 1.64 0.03; Ir(s) 1.44 -0.84 0.05"}, "run_times": ["a search for a fragment's poses with the learned potential PET-MAD (107 atoms): 844 s on 16 vCPUs (Intel Xeon).", "relaxations with a learned potential, and not DFT (107 atoms): 20 s on one shared H100.", "rev-vdW-DF2 relaxation of a slab, 6 runs (96 to 107 atoms): 58 to 625 s each on 16 vCPUs (AMD EPYC, Intel Xeon).", "rev-vdW-DF2 single point on a slab, with a search for lower electronic states, 4 runs (96 to 107 atoms): 37 to 542 s each on 16 vCPUs (AMD EPYC).", "r²SCAN+rVV10 single point on a slab, with a search for lower electronic states, 2 runs (96 to 107 atoms): 276 to 343 s each on 16 vCPUs (AMD EPYC).", "optB88-vdW single point on a slab, with a search for lower electronic states, 2 runs (96 to 107 atoms): 70 to 227 s each on 16 vCPUs (AMD EPYC, Intel Xeon).", "RPBE single point on a slab, with a search for lower electronic states, 2 runs (96 to 107 atoms): 52 to 112 s each on 16 vCPUs (AMD EPYC, Intel Xeon).", "rev-vdW-DF2 force constants of an adsorbate by finite differences in the DFT code, 2 runs (107 atoms): 1,157 to 1,748 s each on 16 vCPUs (AMD EPYC, Intel Xeon)."]}